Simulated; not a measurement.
{"formula": "CH4N2S", "space_group": "Pmc2_1", "property": "effective masses", "method": {"name": "r²SCAN+rVV10 without spin–orbit coupling or phonons, as the bare bands' conductivity masses, averaged over each edge's carriers at 300 K", "program": "The DFT code and BoltzTraP2 26.3.1", "known_error": "We have no test on crystals of molecules, whose masses depend strongly on the functional, and whose real carriers often hop as small polarons."}, "notes": ["A carrier's mass is the harmonic mean over directions.", "The distance to the next band is the least at one k-point, among the states within 0.1 eV of the edge.", "Values are capped at 50 mₑ. A heavier mass is only rough, and the interpolation's noise can make it far too light.", "Coordinates of k are in the reciprocal axes of the conventional cell.", "The remaining notes are on the crystal's structure and ground state.", "In a crystal of molecules, the gap in r²SCAN+rVV10 was typically 35 to 45% narrower than by G₀W₀ in our tests."], "structure": {"cell": {"a": 8.443, "b": 5.493, "c": 7.223}, "sites": [["C", "2a", 0, 0.023, 0], ["C", "2b", 0.5, 0.3729, 0.1687], ["H", "4c", 0.1335, 0.279, 0.4518], ["H", "4c", 0.2412, -0.0138, 0.998], ["H", "4c", 0.2595, 0.4108, 0.173], ["H", "4c", 0.3667, 0.3669, 0.7961], ["N", "4c", 0.1351, 0.099, 0.482], ["N", "4c", 0.3644, 0.4752, 0.2223], ["S", "2a", 0, 0.3285, 0.0478], ["S", "2b", 0.5, 0.1163, 0.0338]], "relaxed_in": "r²SCAN+rVV10", "starting_structure": "a calculated one from the Materials Project"}, "values": {"electron_mass_mₑ": 2.6, "electron_masses_by_direction_mₑ": {"along a": 1.5, "along c": 2.7, "along b": 8.0}, "electron_density_of_states_mass_mₑ": 2.9, "effective_density_of_conduction_states_at_300_K_per_cm3": 1.2e+20, "conduction_bottom_at": "zone-boundary point k = (0, 0.5, 0)", "distance_to_the_next_conduction_band_eV": 0.23, "hole_mass_mₑ": 1.7, "hole_masses_by_direction_mₑ": {"along c": 0.85, "along b": 1.8, "along a": "over 50"}, "hole_density_of_states_mass_mₑ": 2.9, "effective_density_of_valence_states_at_300_K_per_cm3": 1.2e+20, "valence_top_at": "zone-boundary point k = (0.5, 0.5, 0)", "distance_to_the_next_valence_band_eV": 0.2}, "ground_state": {"method": "r²SCAN+rVV10", "program": "dft", "energy_above_hull_meV_per_atom": 19, "magnetic_order": "none"}, "notes_on_the_results": {"notes": ["Holes, whose edge lies at the zone-boundary point k = (0.5, 0.5, 0): 0.85 mₑ along c, 1.77 along b and 170 along a, with a harmonic mean of 1.71. Their density-of-states mass, with all bands and valleys, is 2.89 mₑ. At the edge's own wavevector, the next band lies 0.26 eV lower. Among the states within 0.1 eV of the edge, that vertical distance falls to about 0.20 eV."]}, "run_times": {"this_property": ["r²SCAN+rVV10 single point with band energies, 5 runs (32 atoms, 36 k-points): from 10 s (bands at 39 k-points) to 27 s (bands at 320 k-points) on 16 vCPUs (AMD EPYC), summing to 1.7 min.", "BoltzTraP2, band interpolation and Boltzmann transport (32 atoms, 6 bands, 476 irreducible k-points): 5 s on 4 vCPUs (AMD EPYC).", "Together these used 27 vCPU-minutes."]}}